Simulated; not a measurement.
{"formula": "Y3AsP2", "space_group": "I4/mmm", "property": "electric field gradients and quadrupole couplings", "method": {"name": "r²SCAN", "program": "dft", "known_error": "In our tests on 74 crystals, 83 quadrupole couplings of various elements lay typically 10% from the measured ones, and within 25% four times in five, though small ones can be far off."}, "notes": ["The gradients are for atoms at rest. Vzz is the tensor's principal value of largest size. A coupling is the size of eQVzz/h, for the isotope's tabulated quadrupole moment Q (Stone, IAEA, INDC(NDS)-0833, 2021). A site's number counts its element's sites in the structure's order."], "caution": "Some of these results are doubtful; see the notes after them.", "values": {"sites": {"Y1": {"Vzz_1e21_V_per_m2": 0.64, "asymmetry": 0.0}, "Y2": {"Vzz_1e21_V_per_m2": -0.4, "asymmetry": 0.0}, "As": {"Vzz_1e21_V_per_m2": 0.86, "asymmetry": 0.0, "Vzz_axis": "along c (towards a neighbouring Y)", "isotope": "75As", "quadrupole_coupling_size_MHz": 6.46, "highest_NQR_line_MHz": 3.23}, "P": {"Vzz_1e21_V_per_m2": -0.23, "asymmetry": 0.0}}}, "structure": {"cell": {"a": 4.053, "c": 17.188}, "sites": [["Y", "2a", 0, 0, 0], ["Y", "4e", 0, 0, 0.3311], ["As", "2b", 0, 0, 0.5], ["P", "4e", 0, 0, 0.1667]], "relaxed_in": "r²SCAN", "starting_structure": "a calculated one from the Alexandria database"}, "ground_state": {"method": "r²SCAN", "program": "dft", "energy_above_hull_meV_per_atom": 6, "magnetic_order": "none"}, "notes_on_the_results": {"notes": ["By Löwdin's projections, As's p orbital along the axis of Vzz holds 1.36 electrons, and the two across it 1.36 each on average. These counts move charge from anions to cations, so they compare only between sites with like neighbours, and to about 0.03 electron. In our tests an imbalance of under 0.2 electron followed the gradient poorly.", "At Y1, Y2 and P, a coarser mesh of k-points may change the gradient by up to a quarter, or by 0.04 × 10²¹ V/m² where it is small."]}, "run_times": {"this_property": ["r²SCAN single point with electric field gradients (6 atoms, 3,087 k-points): 8 s on 16 vCPUs (AMD EPYC).", "r²SCAN single point with electric field gradients (6 atoms, 1,600 k-points): 9 s on 4 vCPUs (AMD EPYC).", "r²SCAN single point (6 atoms, 576 k-points): 6 s on 4 vCPUs (AMD EPYC).", "Together these used 3.1 vCPU-minutes."]}}